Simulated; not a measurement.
{"formula": "K2MnCl6", "space_group": "Fm-3m", "property": "band gap", "method": {"name": "HSE06, without phonons or spin–orbit coupling", "program": "dft", "known_error": "In our tests on 44 magnetic insulators of 3d metals, HSE06 missed the measured gap, mostly an edge of absorption, by 0.7 eV on average, and was usually too wide."}, "notes": ["Whether the gap is direct is judged in the zone of the magnetic cell, which is twice as large as the crystal's primitive cell and folds its bands.", "The remaining notes are on the crystal's structure and ground state.", "r²SCAN+U can choose the wrong magnetic order, or give one to a crystal that really has none."], "values": {"band_gap_eV": 2.0, "gap_type": "indirect", "least_direct_gap_eV": 2.03, "sizes_of_the_largest_moments_within_atomic_spheres_μB": {"Mn": 3.18}}, "structure": {"cell": {"a": 9.711}, "sites": [["K", "8c", 0.25, 0.25, 0.25], ["Mn", "4a", 0, 0, 0], ["Cl", "24e", 0.2359, 0, 0]], "relaxed_in": "r²SCAN+U (U = 1.7 eV on Mn)", "starting_structure": "a measured one from the Crystallography Open Database"}, "ground_state": {"method": "r²SCAN+U", "program": "dft", "energy_above_hull_meV_per_atom": 0, "band_gap_eV": 1.09, "magnetic_order": "antiferromagnetic"}, "run_times": {"this_property": ["HSE06 single point with band energies (18 atoms, 3×3×3 k-mesh, bands at 5 k-points, spin-polarised): 48 s on 16 vCPUs (AMD EPYC)."]}}